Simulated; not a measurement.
{"formula": "KNp2Se6", "space_group": "Immm", "property": "magnetic ground state among collinear orders", "method": {"name": "r²SCAN+rVV10", "program": "dft", "known_error": "On compounds of Ce, Yb and the actinides in our tests, it told rightly whether a magnet has a net moment or is an antiferromagnet in 29 of 41, and gave moments to 30 of 43 that have no magnetic order."}, "notes": ["The moments are spins alone, and a site's is that within a sphere whose radius is about 0.4 of its atom's shortest bond.", "A label such as Se1 counts that element's sites, in the structure's order.", "The values with spin–orbit coupling rest on a further run, with no atom moved and the spins started along c. All the others leave it out.", "The polarisation is averaged over about 0.1 eV.", "A partly filled 5f shell has several states in r²SCAN, and a calculation can end in one that is up to 0.1 eV per atom above the lowest, with another gap and another ranking of the magnetic orders.", "The moments on neptunium are the spins alone, without the orbital moment, which opposes the spin and is usually as large or larger. The real moments on neptunium, and their order, may be quite different, or they may vanish.", "r²SCAN+rVV10 can give a metal moments that are too large, or that the real one lacks, and can choose the wrong order."], "caution": "Some of these results are doubtful; see the notes after them.", "structure": {"cell": {"a": 4.155, "b": 5.699, "c": 21.172}, "sites": [["K", "2a", 0, 0, 0], ["Np", "4j", 0.5, 0, 0.3162], ["Se", "4i", 0, 0, 0.2205], ["Se", "8l", 0, 0.2081, 0.4]], "relaxed_in": "r²SCAN+rVV10", "starting_structure": "a measured one from the Crystallography Open Database"}, "values": {"magnetic_order": "ferromagnetic", "kind_of_order_is_decided_in_this_method": false, "net_moment_μB_per_formula_unit": 7.0, "magnetisation_T": 0.33, "site_moments_μB": {"Np": 3.43, "Se1": -0.11, "Se2": -0.03}, "spin_polarisation_at_fermi_level_percent": 100, "whole_band_gap_of_the_insulating_spin_eV": 1.35, "with_spin_orbit": {"sizes_of_spin_moments_μB": {"Np": 3.27}, "net_spin_moment_μB_per_formula_unit": 6.75}, "without_it_on_the_same_k_points": {"sizes_of_spin_moments_μB": {"Np": 3.43}, "net_spin_moment_μB_per_formula_unit": 7.0}, "list_of_orders_from_another_structure_or_filling": [{"order": "spins opposed in none of the Np–Np pairs at 4.17 Å, half at 4.51 Å, all at 5.69 Å and none at 7.75 Å", "energy_meV_per_magnetic_atom": -27}, {"order": "spins opposed in none of the Np–Np pairs at 4.17 Å, half at 4.51 Å, all at 5.69 Å and all at 7.75 Å", "energy_meV_per_magnetic_atom": -27}, {"order": "spins opposed in none of the Np–Np pairs at 4.17 Å, none at 4.51 Å, none at 5.69 Å and all at 7.75 Å", "energy_meV_per_magnetic_atom": 0.0}, {"order": "parallel spins", "energy_meV_per_magnetic_atom": 0}]}, "ground_state": {"method": "r²SCAN+rVV10", "program": "dft", "energy_above_hull_meV_per_atom": 0}, "notes_on_the_results": {"notes": ["By their coarse meshes of k-points, the list's energies can be several meV off.", "The magnetic order is undecided, since an order that lay near or below parallel spins in rougher runs has no final run on this structure. The values are for the lowest that has one. The pairs that Se bridges at over 140° are Np–Se–Np at 5.70 Å (149°).", "This is the lowest state found from ten collinear starts. The list's distances and energies, per Np, are from rougher runs with fewer k-points, on the structure to which parallel spins first relaxed. With the two compared states relaxed and with the full k-points, the best other state lies 22 meV per Np higher. The list leaves out further states, from +29 up.", "Parallel spins gain 52 meV per Np by a distortion that changes the crystal's symmetry, to which an opposed order led. Much of that gain may come from another filling of the f orbitals, and not from the atoms' moves.", "A distortion to a lower symmetry shifts atoms by up to 0.03 Å, which is averaged out in the structure that is given.", "Another order, which lay level with parallel spins in the rougher runs, has no final run on this state's structure. So their lead may be smaller.", "The list is from before parallel spins gained 52 meV per Np, so its differences hold much of that gain, and aren't couplings of the spins.", "It is a half-metal, with its gap in the minority spin. r²SCAN puts the filled 5f levels of neptunium too high and the empty ones too low, which can close a gap, and then makes its magnetic order and spin polarisation unreliable."]}}